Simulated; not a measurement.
{"material": "amorphous Sb₄₈Te₃₅Se₁₇", "family": "selector and phase-change alloys", "design": {"base": "Sb", "second": "Te", "second_percent": 35, "third": "Se", "third_percent": 17, "fourth": null, "fourth_percent": 0}, "nominal_atomic_percent": {"Sb": 48.0, "Se": 17.0, "Te": 35.0}, "method": "One cell of this glass, which learned potentials quenched from the melt and DFT then relaxed. One cell's values scatter about the glass's. The melts were cooled under a load, which was chosen to bring six trial glasses near their measured densities. So fast a quench leaves more disorder than a real glass has, and the composition may really crystallise or unmix. VASP then calculated the cells in r²SCAN+rVV10 at one k-point, without spin. A learned potential proposes how the ions follow a strain or a field, and directions in which it slides are pinned. That can leave one cell's modulus a fifth too high. The moduli are Voigt's averages, an upper bound. Neighbours are counted within 0.4 Å of the sum of their covalent radii but not across four-membered rings, and their means are over the atoms. The mean bond length averages each kind of bond's median. The formation energy is from the elements' crystals and molecules, with no correction. The electrons' responses are plain r²SCAN's. The spectrum is of independent electrons on a finer mesh, with the empty bands raised by HSE06's shift. Tauc's line is fitted where α is 100,000 to 400,000 per cm. The index is at 1550 nm, from that spectrum alone. The index leaves out the defects' absorption, below the Tauc gap or under 0.25 eV in r²SCAN. A nearly gapless cell's index can be a fifth from the others'.", "check_against_measurements": {"summary": "Against measurements on chalcogenide films and glasses, this method's mean error, and its root-mean-square error in a change, were: density 3% low and 4% (32 cases, and 1 with no value); Young's modulus 14% low and 20% (32 cases); index 7% high and 11% (18 cases); dielectric constant κ 4% high and 24% (8 cases, and 2 with no value); Tauc gap 22% low and 29% (27 cases). Over amorphous materials of all sorts, they were 1% high and 2% for 50 bond lengths, and 1% high and 13% for 53 coordination numbers. Between like materials the Tauc gap did no better than predicting no change. There were too few cases to judge dielectric constant κ. No formation energy or thermal conductivity was compared.", "properties": {"density": {"bar": "met", "least_change_taken_as_resolved": "10%"}, "Young's modulus": {"bar": "missed, with an error in a change of 20%, against a bar of 13% and 44% for predicting no change", "least_change_taken_as_resolved": "22%"}, "refractive index": {"bar": "missed, with an error in a change of 11%, against a bar of 3.5% and 22% for predicting no change", "least_change_taken_as_resolved": "13%"}, "mean bond length": {"bar": "missed, with an error in a change of 2.7% among films, against a bar of 2% and 22% for predicting no change", "least_change_taken_as_resolved": "4%"}, "mean coordination number": {"bar": "missed, with an error in a change of 13% (15% among films), against a bar of 10% and 69% for predicting no change", "least_change_taken_as_resolved": "17%"}}, "failed": {"Tauc gap, between like materials": "an error in a change of 29%, against a bar of 9% and 24% for predicting no change"}}, "atoms_in_the_cell": {"Sb": 48, "Se": 17, "Te": 35}, "density_g_per_cm3": 5.813, "youngs_modulus_gpa": 24.2, "mean_coordination": 2.64, "mean_bond_length_angstrom": 2.84, "formation_energy_ev_per_atom": -0.042, "refractive_index": 4.978, "tauc_gap_ev": 0.619, "bulk_modulus_gpa": 18.617, "shear_modulus_gpa": 9.428, "hse06_gap_between_levels_at_gamma_ev": 0.667, "failures": ["It gave no response to a field. Its Born charges missed their sum rule by over 0.1 e an atom, as a stalled run's can, and it is left out."], "structure_from_the_learned_potential": {"cubic_cell_side_angstrom": 14.697, "positions_angstrom": {"Sb": [[7.883, 13.99, 7.998], [9.57, 14.659, 13.354], [1.585, 11.522, 10.756], [0.267, 4.518, 10.904], [5.729, 1.679, 14.302], [2.68, 6.158, 4.533], [13.489, 3.713, 2.1], [8.807, 2.321, 6.221], [14.566, 9.973, 0.318], [8.779, 7.394, 13.958], [11.7, 4.909, 6.288], [11.056, 13.023, 9.832], [0.93, 4.163, 8.114], [13.215, 6.585, 8.164], [9.531, 1.283, 1.341], [1.309, 1.407, 4.438], [1.524, 2.261, 13.727], [10.345, 4.275, 13.322], [6.904, 11.26, 9.784], [10.005, 5.41, 2.679], [12.422, 0.271, 13.659], [4.928, 4.975, 8.163], [10.593, 11.547, 13.735], [2.358, 10.587, 3.565], [0.098, 14.145, 8.018], [9.56, 7.047, 10.073], [7.082, 6.249, 6.669], [10.921, 11.288, 5.867], [7.136, 9.637, 13.208], [5.701, 7.807, 11.427], [3.221, 3.664, 11.845], [4.021, 9.67, 5.807], [1.803, 6.986, 11.101], [11.492, 2.497, 9.784], [5.788, 11.636, 4.639], [7.52, 7.408, 1.872], [12.883, 8.678, 11.76], [13.412, 7.63, 3.713], [4.624, 14.192, 11.176], [4.698, 0.59, 6.62], [11.035, 14.091, 4.903], [4.32, 5.661, 13.652], [2.849, 3.971, 2.555], [2.897, 12.881, 14.517], [5.349, 11.33, 1.772], [0.17, 10.8, 5.495], [5.038, 2.312, 4.324], [9.268, 9.581, 2.662]], "Se": [[10.785, 7.063, 4.752], [3.638, 4.097, 5.987], [5.197, 2.163, 11.214], [5.743, 12.418, 7.73], [14.52, 7.461, 13.308], [6.703, 5.576, 12.456], [12.456, 5.432, 10.521], [14.571, 8.165, 6.017], [3.317, 1.268, 0.646], [12.454, 2.836, 14.089], [10.615, 0.431, 8.239], [9.39, 11.678, 8.156], [8.608, 3.855, 0.466], [7.586, 13.663, 10.662], [7.202, 7.984, 9.236], [2.067, 14.147, 12.269], [5.823, 13.857, 13.472]], "Te": [[2.307, 10.144, 13.614], [4.384, 10.918, 11.223], [9.053, 2.208, 11.739], [8.134, 14.492, 4.965], [11.133, 13.555, 2.119], [13.297, 0.542, 10.976], [3.395, 14.244, 3.99], [8.12, 11.852, 1.417], [12.854, 10.606, 3.493], [9.377, 4.728, 8.315], [0.516, 12.576, 1.399], [3.103, 7.122, 8.368], [14.43, 4.84, 4.596], [6.749, 2.107, 8.212], [2.283, 12.374, 8.063], [11.071, 2.869, 3.638], [5.286, 7.476, 4.525], [1.214, 4.882, 0.356], [14.675, 1.087, 1.995], [2.413, 1.556, 8.276], [0.31, 8.977, 9.709], [5.354, 4.553, 1.357], [11.153, 8.956, 0.071], [13.327, 2.567, 7.488], [9.51, 10.291, 11.478], [11.129, 8.543, 8.309], [13.015, 11.764, 8.168], [1.44, 8.207, 2.306], [14.32, 13.948, 5.236], [6.78, 0.627, 2.049], [12.099, 6.108, 0.908], [13.302, 11.468, 12.535], [8.06, 10.051, 5.244], [5.147, 8.684, 0.818], [7.368, 4.192, 4.591]]}}, "structure_relaxed_by_dft": {"cubic_cell_side_angstrom": 14.931, "positions_angstrom": {"Sb": [[7.946, 14.262, 8.12], [9.75, 14.911, 13.602], [1.738, 11.587, 10.659], [0.118, 4.745, 11.184], [5.74, 1.669, 14.585], [2.522, 6.284, 4.469], [13.689, 3.811, 2.255], [8.954, 2.406, 6.438], [14.735, 10.405, 0.346], [8.896, 7.546, 14.156], [11.865, 4.985, 6.6], [11.147, 13.128, 9.783], [0.722, 4.59, 8.406], [13.47, 6.745, 8.367], [9.662, 1.362, 1.325], [1.429, 1.335, 4.484], [1.572, 2.09, 13.988], [10.512, 4.242, 13.531], [7.025, 11.479, 9.858], [10.214, 5.466, 2.854], [12.616, 0.277, 13.906], [4.742, 4.99, 8.215], [10.744, 11.713, 13.917], [2.447, 10.687, 3.668], [0.677, 14.338, 8.09], [9.621, 7.308, 10.149], [6.966, 6.325, 6.779], [11.232, 11.56, 5.866], [7.285, 9.79, 13.396], [5.753, 7.948, 11.632], [3.171, 3.592, 12.05], [4.152, 9.699, 5.85], [1.683, 7.174, 11.469], [11.868, 2.358, 9.896], [5.992, 11.673, 4.754], [7.651, 7.456, 1.871], [12.999, 8.767, 12.074], [13.669, 7.791, 3.931], [4.773, 14.506, 11.376], [5.012, 0.419, 6.322], [11.251, 14.402, 4.871], [4.216, 5.69, 13.809], [2.779, 4.087, 2.512], [2.991, 13.081, 14.672], [5.563, 11.435, 1.874], [0.213, 10.986, 5.596], [5.039, 2.633, 4.37], [9.424, 9.566, 2.745]], "Se": [[10.999, 6.976, 5.033], [3.487, 4.153, 6.011], [5.237, 2.229, 11.343], [5.781, 12.73, 7.876], [14.759, 7.677, 13.59], [6.692, 5.748, 12.826], [12.616, 5.813, 10.756], [0.02, 8.378, 6.157], [3.359, 1.235, 0.75], [12.579, 2.822, 14.431], [10.781, 0.464, 8.359], [9.47, 11.893, 8.12], [8.792, 3.944, 0.462], [7.681, 13.866, 10.777], [7.13, 8.041, 9.386], [2.214, 14.464, 12.491], [6.013, 14.153, 13.67]], "Te": [[2.189, 10.45, 13.701], [4.474, 11.127, 11.413], [9.289, 2.201, 11.931], [8.387, 14.843, 5.025], [11.315, 13.857, 2.112], [13.56, 0.527, 11.235], [3.49, 14.402, 3.943], [8.328, 11.87, 1.528], [13.021, 10.792, 3.499], [9.553, 4.92, 8.392], [0.648, 12.921, 1.361], [3.106, 7.218, 8.607], [14.688, 4.958, 4.75], [6.824, 2.14, 8.323], [2.323, 11.949, 7.829], [11.312, 2.937, 3.802], [5.324, 7.457, 4.534], [1.125, 4.84, 0.306], [14.879, 1.184, 2.101], [2.903, 1.246, 8.017], [0.227, 9.123, 9.953], [5.257, 4.679, 1.316], [11.267, 9.093, 0.003], [13.867, 2.432, 7.779], [9.611, 10.514, 11.621], [11.159, 8.746, 8.431], [13.2, 12.066, 8.123], [1.351, 8.397, 2.416], [14.658, 14.224, 5.433], [6.924, 0.666, 2.056], [12.278, 6.291, 1.128], [13.421, 11.652, 12.844], [8.257, 10.075, 5.326], [5.324, 8.825, 0.868], [7.427, 4.233, 4.761]]}}, "run_times": ["melt and quench on a learned NEP in LAMMPS, and an anneal on PET-MAD-S 1.6, 6 runs (100 atoms): 868 to 1,417 s each on 4 vCPUs (AMD EPYC, Intel Xeon).", "r²SCAN+rVV10 relaxation in VASP, 5 runs (100 atoms): 673 to 1,183 s each on 16 vCPUs (AMD EPYC).", "r²SCAN response to a field in VASP, 3 runs (100 atoms): 1,954 to 9,002 s each on 16 vCPUs (AMD EPYC, Intel Xeon).", "r²SCAN+rVV10 elastic constants in VASP, 5 runs (100 atoms): 941 to 1,821 s each on 16 vCPUs (AMD EPYC, Intel Xeon).", "HSE06 levels in VASP, 3 runs (100 atoms): 227 to 281 s each on 16 vCPUs (AMD EPYC).", "r²SCAN optical spectrum in VASP, 3 runs (100 atoms): 594 to 739 s each on 16 vCPUs (AMD EPYC, Intel Xeon).", "r²SCAN+rVV10 force constants in VASP, 2 runs (100 atoms): 589 to 597 s each on 16 vCPUs (AMD EPYC, Intel Xeon)."]}